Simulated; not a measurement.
{"formula": "Zn5Te4Se", "space_group": "P3m1", "property": "effective masses", "method": {"name": "r²SCAN+rVV10 without spin–orbit coupling or phonons, as the bare bands' conductivity masses, averaged over each edge's carriers at 300 K", "program": "The DFT code and BoltzTraP2 26.3.1", "known_error": "In our tests against HSE06 with spin–orbit coupling, r²SCAN's mean masses were 8% off for the electrons of 12 semiconductors and 13% off for the holes of nine, which were mostly too light."}, "notes": ["A carrier's mass is the harmonic mean over directions.", "The distance to the next band is the least at one k-point, among the states within 0.1 eV of the edge.", "Spin–orbit coupling on its heavy atoms can change the masses markedly.", "Spin–orbit coupling splits a degenerate valence top, and can make the holes' density-of-states mass lighter.", "Values are capped at 50 mₑ. A heavier mass is only rough, and the interpolation's noise can make it far too light.", "The remaining notes are on the crystal's structure and ground state.", "Without spin–orbit coupling, a narrow gap in r²SCAN+rVV10 of a compound of Sb, Te, Hg or Tl can be too wide as well as too narrow.", "With spin–orbit coupling a gap in r²SCAN+rVV10 is usually too narrow, so it needn't be nearer the real one than the gap without."], "caution": "The crystal's structure or ground state is in some doubt; see the notes after the results.", "values": {"electron_mass_mₑ": 0.23, "electron_masses_by_direction_mₑ": {"in the ab plane": 0.17, "along c": 0.56}, "electron_density_of_states_mass_mₑ": 0.21, "effective_density_of_conduction_states_at_300_K_per_cm3": 2.4e+18, "conduction_bottom_at": "Γ", "distance_to_the_next_conduction_band_eV": 0.43, "hole_mass_mₑ": 0.84, "hole_masses_by_direction_mₑ": {"in the ab plane": 0.56, "along c": "over 50"}, "hole_density_of_states_mass_mₑ": 1.2, "effective_density_of_valence_states_at_300_K_per_cm3": 3.4e+19, "valence_top_at": "Γ", "distance_to_the_next_valence_band_eV": 0.0}, "structure": {"cell": {"a": 4.231, "c": 34.802}, "sites": [["Zn", "1a", 0, 0, 0], ["Zn", "1a", 0, 0, 0.193], ["Zn", "1a", 0, 0, 0.3863], ["Zn", "1a", 0, 0, 0.5911], ["Zn", "1a", 0, 0, 0.7955], ["Zn", "1b", "1/3", "2/3", 0.1024], ["Zn", "1b", "1/3", "2/3", 0.2957], ["Zn", "1b", "1/3", "2/3", 0.4888], ["Zn", "1b", "1/3", "2/3", 0.6933], ["Zn", "1b", "1/3", "2/3", 0.8978], ["Te", "1a", 0, 0, 0.0756], ["Te", "1a", 0, 0, 0.2689], ["Te", "1a", 0, 0, 0.4622], ["Te", "1a", 0, 0, 0.6666], ["Te", "1a", 0, 0, 0.8711], ["Te", "1b", "1/3", "2/3", 0.5644], ["Te", "1b", "1/3", "2/3", 0.7689], ["Te", "1b", "1/3", "2/3", 0.9733], ["Se", "1b", "1/3", "2/3", 0.1728], ["Se", "1b", "1/3", "2/3", 0.3661]], "relaxed_in": "r²SCAN+rVV10", "starting_structure": "a calculated one from the Alexandria database"}, "ground_state": {"method": "r²SCAN+rVV10", "program": "dft", "energy_above_hull_meV_per_atom": 23, "magnetic_order": "none"}, "notes_on_the_results": {"notes": ["Holes, whose edge lies at Γ: 0.56 mₑ in the ab plane and 120 along c, with a harmonic mean of 0.84. Their density-of-states mass, with all bands and valleys, is 1.22 mₑ. Two bands meet at the edge.", "The remaining notes are on the crystal's structure and ground state.", "The ground state's band edges weren't searched for again with spin–orbit coupling, so its gap with that may be too wide."]}, "run_times": {"this_property": ["r²SCAN+rVV10 single point with band energies, 6 runs (20 atoms, 36 k-points): from 17 s (bands at 19 k-points) to 94 s (bands at 320 k-points) on 16 vCPUs (AMD EPYC), summing to 5.2 min.", "r²SCAN+rVV10 single point with band energies (20 atoms, 36 k-points, bands at 1 k-point): 27 s on 4 vCPUs (AMD EPYC).", "BoltzTraP2, band interpolation and Boltzmann transport (20 atoms, 13 bands, 168 irreducible k-points): 9 s on 4 vCPUs (AMD EPYC).", "Together these used 86 vCPU-minutes."]}}